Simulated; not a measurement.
{"formula": "AgMgUS4", "space_group": "Imma", "property": "Bader charges", "method": {"name": "r²SCAN, with Bader's analysis of the density", "program": "our DFT code", "known_error": "In our tests on over 100 crystals, our DFT code's and VASP's mean charges of an element differed by 0.01 e in the median, and by about 0.3 e at most, in perchlorates, where our DFT code's match a calculation with all the electrons."}, "notes": ["Sites are numbered by element in the order of the structure's list, and are given only where an element's atoms differ by 0.05 e or more.", "A Bader charge is not an oxidation state: in a salt it's usually smaller, and in an alloy it also counts how the atoms share the space.", "Our own script averages the atoms' charges, and gives any maximum of the density on a bond between two like atoms of a non-metal or metalloid to those atoms.", "The values leave out spin–orbit coupling.", "The remaining notes are on the crystal's structure and ground state.", "A partly filled 5f shell has several states in r²SCAN, and a calculation can end in one that is up to 0.1 eV per atom above the lowest, with another gap and another ranking of the magnetic orders.", "The ground state's moments on uranium are the spins alone, without the orbital moments that spin–orbit coupling brings. The real moments on uranium, and their order, may be quite different, or they may vanish.", "r²SCAN puts the filled 5f levels of uranium too high and the empty ones too low, so the real gap may be much wider than r²SCAN's.", "With spin–orbit coupling a gap in r²SCAN is usually too narrow, so it needn't be nearer the real one than the gap without.", "r²SCAN can choose the wrong magnetic order, or give one to a crystal that really has none."], "caution": "The crystal's structure or ground state is in some doubt; see the notes after the results.", "structure": {"cell": {"a": 7.583, "b": 8.106, "c": 10.456}, "sites": [["Ag", "4e", 0, 0.25, 0.6588], ["Mg", "4c", 0.25, 0.25, 0.25], ["U", "4a", 0, 0, 0], ["S", "8h", 0, 0.0333, 0.2453], ["S", "8i", 0.2292, 0.25, 0.9971]], "relaxed_in": "r²SCAN", "starting_structure": "a calculated one from the Alexandria database"}, "values": {"mean_charges_e": {"Ag": 0.51, "Mg": 1.71, "U": 2.2, "S": -1.1}, "charges_of_unlike_sites_e": {"S1": -1.14, "S2": -1.06}, "mean_basin_volumes_Å3": {"Ag": 22.1, "Mg": 5.7, "U": 18.5, "S": 28.6}}, "ground_state": {"method": "r²SCAN", "program": "our DFT code", "energy_above_hull_meV_per_atom": 5, "magnetic_order": "antiferromagnetic"}, "notes_on_the_results": {"notes": ["The remaining notes are on the crystal's structure and ground state.", "The ground state's band edges weren't searched for again with spin–orbit coupling, so its gap with that may be too wide."]}, "run_times": {"this_property": ["Our DFT code, r²SCAN single point with Bader charges (28 atoms, 64 k-points, spin-polarised): 37 s on 16 vCPUs (AMD EPYC)."]}}